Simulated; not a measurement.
{"title": "GaCH₃(g) → GaCH₃*, on InP(001)-2×4 with mixed dimers", "sort": "adsorption of a growth species", "process": "epitaxy on InP from the vapour, or its doping, pretreatment or contamination", "equation": "GaCH₃(g) → GaCH₃*", "surface": "InP(001)-2×4 with mixed dimers: one In–P dimer on a whole layer of paired In atoms. It is clean. In the equation, * marks a group on the surface.", "molecules": ["monomethylgallium"], "series": [{"series": "adsorption of a growth species, as the reaction changes (crystal: InP; face: (001)-2×4 with mixed dimers; cover: none)", "what_changes": "the reaction", "here": "GaCH₃(g) → GaCH₃*"}, {"series": "adsorption of a growth species, as the crystal changes (reaction: GaCH₃(g) → GaCH₃*; face: (001)-2×4 with mixed dimers; cover: none)", "what_changes": "the crystal", "here": "InP"}, {"series": "adsorption of a growth species, as the face changes (reaction: GaCH₃(g) → GaCH₃*; crystal: InP; cover: none)", "what_changes": "the face", "here": "(001)-2×4 with mixed dimers"}], "method": {"slab": "The slab has 7 atomic layers, and was built at the bulk's r²SCAN+rVV10 lattice constants. Its lowest two layers are held, as is the underside's ending of H on three dangling bonds in four. The top's reconstruction and cover were chosen, and weren't tested against others. For this record DFT relaxed all but the 56 held atoms of the slab's 124 (In₅₀P₅₀H₂₄), in a periodic cell of 16.65 by 16.65 Å at 90° (2.77 nm²) that is 27.5 Å high.", "dft": "Plane-wave PAW DFT in our DFT code, with a cutoff of 510 eV (around which the plane waves fade out), the single k-point (0.25, 0.25), Gaussian smearing of 0.02 eV and a dipole correction. Each gas is one molecule in a box, at the same cutoff. Structures were converged on r²SCAN+rVV10's own forces, to 0.03 eV/Å unless a doubt says otherwise, by our optimiser, in which a learned potential only chooses the next point. Each energy is then a single point with a search for lower electronic states, magnetic ones included. The values in HSE06-D3(BJ), rev-vdW-DF2, RPBE and ωB97M-V are such single points on r²SCAN+rVV10's structures, and not those methods' own minima or saddles. RPBE has no dispersion term, so can put a state that dispersion binds, as it does a large adsorbed molecule, far too high.", "search": "Where a state's sites or forms were searched, that was done with the potential PET-MAD (PET-MAD-S 1.6, learned from r²SCAN without spin), with D3(BJ) added. DFT relaxed the lowest few, and its lowest is given, passing over any that were seen to have split or swapped atoms. A lower form may exist."}, "known_errors": ["This sort of step hasn't been checked against measurements. Where 17 of our saddles' energies from the gas were set against experiments, mostly for small molecules on silicon and metals, r²SCAN+rVV10 was off by 0.38 eV on average (70% of their mean size), and too low in 16. On the same structures the error was 0.30 eV (55%) in rev-vdW-DF2, 0.28 eV (51%) in RPBE.", "On our structures, mostly of non-metals, VASP's single points repeated 133 of r²SCAN+rVV10's barriers to 0.008 eV on average (1% of their mean size), and 159 reaction energies to 0.012 eV (1%). A finer k-mesh moved such values by under 0.01 eV on average (under 1%), and by 0.17 eV at most.", "Energies are electronic ones, extrapolated to no smearing, with no zero-point, thermal or entropy terms and no spin–orbit coupling. They hold for this slab and coverage, and the slab's size wasn't varied for this case."], "doubts": ["Some of these results are doubtful; see the notes after them."], "values": [{"quantity": "adsorption energy", "definition": "The energy with the molecule in the lowest place that was found, less that of the surface and the molecule apart, so it's negative where it binds. No path from the gas was calculated.", "eV": {"r²SCAN+rVV10": -1.92, "HSE06-D3(BJ)": -1.92, "rev-vdW-DF2": -1.48, "RPBE": -1.14, "ωB97M-V": -1.72}, "agreement": "The slab's 4 methods with dispersion agree on the sign, and span 0.44 eV, or 23% of r²SCAN+rVV10's value. RPBE, without dispersion, has the same sign as r²SCAN+rVV10."}], "states": {"about": "All of these are r²SCAN+rVV10's, unless a key names another method. An atom's number is its place in the cell, and a bonded neighbour is any atom within about 1.3 times the sum of the covalent radii, which at a saddle can be a mere contact. A slab's gap and edges are those of the whole thin slab at its k-points, surface states and underside included, so they aren't the material's own. Those points omit Γ, so they can overstate even the slab's gap, and serve only to compare states. Where a molecule has no bound empty level, its LUMO is a state of its box. The dipole is the whole cell's, and is positive where its positive end is on top.", "each": [{"state": "the surface", "formula": "In₅₀P₅₀H₂₄", "forms_relaxed_by_dft": 1, "gap_eV": {"r²SCAN+rVV10": 1.37, "HSE06-D3(BJ)": 1.69}, "band_edges_from_the_vacuum_eV": {"r²SCAN+rVV10": {"highest_filled": -4.67, "lowest_empty": -3.29}, "HSE06-D3(BJ)": {"highest_filled": -4.76, "lowest_empty": -3.07}}, "dipole_e_Å": 0.26}, {"state": "GaCH₃ in the gas", "formula": "GaCH₃", "bonded_neighbours_Å": {"Ga1": "C2 2.02", "C2": "H5 1.10, H3 1.10, H4 1.10, Ga1 2.02"}, "bader_charges_e": {"Ga1": 0.51, "C2": -0.47}, "homo_lumo_gap_eV": {"r²SCAN+rVV10": 3.1, "HSE06-D3(BJ)": 3.63}}, {"state": "GaCH₃ on the surface", "formula": "GaIn₅₀P₅₀CH₂₇", "forms_relaxed_by_dft": 8, "bonded_neighbours_Å": {"Ga125": "C126 1.97, P3 2.29, In15 2.59, In2 3.30", "C126": "H128 1.09, H127 1.09, H129 1.09, Ga125 1.97"}, "bader_charges_e": {"Ga125": 0.7, "C126": -0.39}, "gap_eV": {"r²SCAN+rVV10": 1.38, "HSE06-D3(BJ)": 1.72}, "band_edges_from_the_vacuum_eV": {"r²SCAN+rVV10": {"highest_filled": -4.66, "lowest_empty": -3.28}, "HSE06-D3(BJ)": {"highest_filled": -4.79, "lowest_empty": -3.07}}, "dipole_e_Å": 0.2, "positions_Å": "In2 8.14 7.31 15.64; P3 7.24 9.55 16.55; In15 10.76 10.47 14.32; Ga125 9.44 10.20 16.54; C126 10.26 10.31 18.33; H127 9.75 9.64 19.03; H128 11.32 10.06 18.30; H129 10.15 11.33 18.69"}]}, "notes_on_the_results": {"doubts": ["With the molecule on it, the slab's own P3–In15 parted, so the adsorption energy includes that opening."]}, "run_times": ["relaxations with the learned potential PET-MAD and D3(BJ) (129 atoms): 208 s on 8 vCPUs (Intel Xeon).", "r²SCAN+rVV10 relaxation in our DFT code, with the learned potential PET-MAD choosing the steps, 9 runs (124 to 129 atoms): 185 to 1,515 s each on 16 vCPUs (Intel Xeon).", "r²SCAN+rVV10 single point in our DFT code, with a search for lower electronic states, 9 runs (124 to 129 atoms): 169 to 1,142 s each on 16 vCPUs (AMD EPYC, Intel Xeon).", "rev-vdW-DF2 single point in our DFT code, with a search for lower electronic states, 2 runs (124 to 129 atoms): 158 to 224 s each on 16 vCPUs (Intel Xeon).", "RPBE single point in our DFT code, with a search for lower electronic states, 2 runs (124 to 129 atoms): 295 to 365 s each on 16 vCPUs (Intel Xeon).", "HSE06-D3(BJ) single point in our DFT code, with a search for lower electronic states, 2 runs (124 to 129 atoms): 1,472 to 2,852 s each on 16 vCPUs (Intel Xeon).", "a run of our DFT code that needed more memory, 2 runs (124 to 129 atoms): 915 to 2,811 s each on 16 vCPUs (AMD EPYC, Intel Xeon).", "ωB97M-V single point in our DFT code, with a search for lower electronic states, 2 runs (124 to 129 atoms): 4,455 to 4,885 s each on 32 vCPUs (AMD EPYC 9755).", "r²SCAN+rVV10 relaxation of a molecule in our DFT code, with the learned potential PET-MAD choosing the steps (5 atoms): 16 s on 8 vCPUs (AMD EPYC).", "r²SCAN+rVV10 single point of a molecule in our DFT code, with a search for lower electronic states (5 atoms): 24 s on 8 vCPUs (AMD EPYC).", "rev-vdW-DF2 single point of a molecule in our DFT code, with a search for lower electronic states (5 atoms): 12 s on 8 vCPUs (AMD EPYC).", "RPBE single point of a molecule in our DFT code, with a search for lower electronic states (5 atoms): 10 s on 8 vCPUs (AMD EPYC).", "HSE06-D3(BJ) single point of a molecule in our DFT code, with a search for lower electronic states (5 atoms): 21 s on 8 vCPUs (AMD EPYC).", "ωB97M-V single point of a molecule in our DFT code, with a search for lower electronic states (5 atoms): 65 s on 8 vCPUs (AMD EPYC)."]}